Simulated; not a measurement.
{"formula": "Tl2AgCeCl6", "space_group": "P2_1/c", "property": "relaxed structure and formation energy", "method": {"name": "r²SCAN+U (U = 1 eV on Ce)", "program": "dft", "known_error": "On oxides and halides of Ce and uranium in our tests, it missed measured formation enthalpies by 0.04 eV per atom on average."}, "notes": ["A learned potential took the relaxation's first steps, and DFT finished it. No distortion of lower symmetry was looked for, except any that an order of spins or orbitals brings, so the crystal may be unstable against one.", "The values with spin–orbit coupling rest on a further run, with no atom moved and the spins started along c. All the others leave it out.", "The hull is built from a list of measured and predicted phases of these elements, in the same method. Most of those were relaxed by a learned potential and then loosely by DFT, which in a few left the potential's cell as it was.", "The energies of the metals with a U, and of O₂, F₂ and Cl₂, each have a shift that is fitted to measured formation enthalpies.", "A label such as Cl1 counts that element's sites, in the structure's order.", "The formation energy is relative to hcp Tl, fcc Ag, Ce's fitted energy and Cl₂'s fitted energy.", "Our list of phases has no other structure of this formula, so none was compared.", "The electrons with a U may settle in several states, and this is the lowest that a search found in this cell. The moment on Ce is the spin alone, without the orbital moment, which opposes the spin and is usually larger.", "The formation energy isn't corrected for spin–orbit coupling.", "In our tests on UO₂, CeO₂ and CeF₃, the gap in r²SCAN+U was about 1 to 3 eV too narrow (against the measured gaps in Chen and Kaltsoyannis, J. Phys. Chem. C 126, 11426, 2022; Lukens et al., Chemical Science, 2023; and Itoh et al., Journal of Luminescence, 2009).", "r²SCAN+U can choose the wrong magnetic order, or give one to a crystal that really has none."], "caution": "Some of these results are doubtful; see the notes after them.", "structure": {"cell": {"a": 7.292, "b": 7.739, "c": 12.68, "beta": 123.79}, "sites": [["Tl", "4e", 0.2211, 0.075, 0.7471], ["Ag", "2a", 0, 0, 0], ["Ce", "2d", 0.5, 0, 0.5], ["Cl", "4e", 0.1429, 0.1936, 0.4528], ["Cl", "4e", 0.2612, 0.6991, 0.4519], ["Cl", "4e", 0.3474, 0.0222, 0.2465]], "relaxed_in": "r²SCAN+U (U = 1 eV on Ce)", "before_relaxation": {"source": "a calculated one from the Alexandria database", "space_group": "P2_1/c", "cell": {"a": 7.426, "b": 7.79, "c": 12.84, "beta": 124.23}, "sites": [["Tl", "4e", 0.2231, 0.0697, 0.7462], ["Ag", "2a", 0, 0, 0], ["Ce", "2d", 0.5, 0, 0.5], ["Cl", "4e", 0.1501, 0.1962, 0.4518], ["Cl", "4e", 0.256, 0.7049, 0.4497], ["Cl", "4e", 0.3495, 0.0255, 0.2484]]}}, "values": {"formation_energy_eV_per_atom": -1.678, "energy_above_hull_meV_per_atom": 34, "band_gap_eV": 2.11, "gap_is_direct": true, "least_direct_gap_eV": 2.11, "density_g_per_cm3": 4.86, "volume_Å3_per_atom": 29.74, "magnetic_order": "ferromagnetic", "kind_of_order_is_decided_in_this_method": false, "net_moment_μB_per_formula_unit": 1.0, "band_gap_with_spin_orbit_eV": 2.06, "dimensions_of_bonding": 3, "is_polar": false, "nearest_neighbours_Å": {"Ag–Cl": 2.72, "Ce–Cl": 2.76, "Tl–Cl": 3.19}, "neighbours": {"Tl": "8 Cl at 3.19 to 3.70 Å [1 more Cl at 4.26 Å]", "Ag": "6 Cl (2 at 2.72, 2 at 2.77 and 2 at 2.79 Å) [AgCl₆ octahedron]", "Ce": "6 Cl (2 at 2.76 and 4 at 2.77 Å) [CeCl₆ octahedron]", "Cl1": "1 Ce at 2.77 Å, 1 Ag at 2.79 Å and 3 Tl (1 at 3.21, 1 at 3.46 and 1 at 3.57 Å)", "Cl2": "1 Ce at 2.77 Å, 1 Ag at 2.77 Å and 3 Tl (1 at 3.24, 1 at 3.45 and 1 at 3.70 Å)", "Cl3": "1 Ag at 2.72 Å, 1 Ce at 2.76 Å and 2 Tl at 3.19 and 3.25 Å"}, "lowest_mixture_of_other_formulas": [{"formula": "Tl2CeCl5", "space_group": "Pnma", "share_of_atoms": 0.8, "formation_energy_eV_per_atom": -1.983, "structure_is_from": "Alexandria"}, {"formula": "AgCl", "space_group": "Fm-3m", "share_of_atoms": 0.2, "formation_energy_eV_per_atom": -0.63, "structure_is_from": "the Materials Project"}], "energy_above_that_mixture_meV_per_atom": 34}, "notes_on_the_results": {"notes": ["Through its 8 Cl, Tl shares faces with 1 Ag and 1 Ce, edges with 4 Tl, 2 Ag and 2 Ce, and corners with 6 Tl, 1 Ag and 1 Ce. Through its 6 Cl, Ag shares faces with 2 Tl, edges with 4 Tl, and corners with 2 Tl and 6 Ce. Through its 6 Cl, Ce shares faces with 2 Tl, edges with 4 Tl, and corners with 2 Tl and 6 Ag.", "The magnetic order is undecided, since the lowest states are too close to rank with confidence. The spins lie 7.3 Å or more apart and hardly couple, so they would be paramagnetic at all but the lowest temperatures.", "Occupations of the f shells' natural orbitals, out of 1 for each spin, with U = 1 eV on Ce: Ce, majority 1.00, 0.03 × 3, 0.01 × 3 and minority 0.02 × 3, 0.01 × 3, 0.00.", "The band gap is direct, at the zone-boundary point k = (0, 0.5, 0.5). Both edges of the gap belong to the majority spin. The valence bands are as high at Γ, to within 0.01 eV. Here k is in the reciprocal axes of the conventional cell."]}, "run_times": {"relaxation_and_ground_state": ["The learned potential PET-MAD, first guess at the structure, which DFT may not use (20 atoms): 19 s on 4 vCPUs (Intel Xeon).", "r²SCAN+U single point, 8 runs (20 atoms): from 50 s (12 k-points, spin-polarised, light settings) to 5.7 min (18 k-points, spin-polarised) on 4 vCPUs (Intel Xeon), summing to 17 min.", "r²SCAN+U single point, 5 runs (spin-polarised, light settings): from 19 s (40 atoms, 6 k-points) to 30 s (40 atoms, 9 k-points) on 16 vCPUs, summing to 1.9 min.", "r²SCAN+U search for the lowest filling of the orbitals, 2 runs (20 atoms, 4 k-points, spin-polarised, light settings): 59 to 90 s each on 4 vCPUs (Intel Xeon).", "r²SCAN+U relaxation, 3 runs (20 atoms, spin-polarised): from 2.5 min (72 k-points, 2 steps) to 3.7 min (18 k-points, 8 steps) on 16 vCPUs, summing to 9.9 min.", "r²SCAN+U single point with band energies, 3 runs (20 atoms, spin-polarised): from 84 s (12 k-points, bands at 16 k-points) to 2.8 min (72 k-points, bands at 55 k-points) on 16 vCPUs (Intel Xeon), summing to 6.2 min.", "r²SCAN+U+SOC single point with band energies (20 atoms, 12 k-points, bands at 16 k-points): 6.6 min on 16 vCPUs (Intel Xeon).", "Together these used 7.9 vCPU-hours."]}}